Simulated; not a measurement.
{"formula": "Ba4HfO6", "space_group": "R-3c", "property": "a calculation that gave no result", "of": {"calculation": "a search for hops in a learned potential", "settings": {"ion": "Ba", "by": "interstitial"}}, "method": {"name": "a search for hops in a learned potential, for the crystal as relaxed in r²SCAN", "program": "UPET 0.3.1, and the DFT code"}, "notes": ["The remaining notes are on the crystal's structure and ground state.", "The gap in r²SCAN is typically 20 to 30% too narrow, by our tests."], "structure": {"cell": {"a": 10.391, "c": 12.909}, "sites": [["Ba", "6a", 0, 0, 0.25], ["Ba", "18e", 0.3612, 0, 0.25], ["Hf", "6b", 0, 0, 0], ["O", "36f", 0.0229, 0.1762, 0.4043]], "relaxed_in": "r²SCAN", "starting_structure": "a calculated one from the Alexandria database"}, "ground_state": {"method": "r²SCAN", "program": "dft", "energy_above_hull_meV_per_atom": 58, "magnetic_order": "none"}, "notes_on_the_results": {"notes": ["No barrier is given for interstitial Ba, since the search in the learned potential failed to reach the saddle of a hop that may decide the barrier, and a second search, in PET-OMat, gave no sound path either. So DFT had no sound path to calculate. The search ran in the learned potential PET-MAD, in a supercell of 66 atoms that repeats every 10.4 Å, with the crystal's lattice held. The interstitial and its saddles were then relaxed again in a cell of 198 atoms (16.6 Å), whose energies are given. The potential has no notion of charge. The interstitial can rest in several forms. Form A is a pair of Ba atoms 3.33 Å apart that share one Ba1 site. Form B, which is 0.51 eV higher, is at (0.21, 0.21, 0.25), with 6 O at 2.54 to 2.82 Å and 5 Ba at 3.00 to 3.40 Å. Energies are counted from the interstitial's lowest form. The interstitial's lowest hops are one from form A to form B, of 1.79 Å, with its saddle at 0.53 eV; one from form A to form B, in which 3 atoms move together, by 2.66, 2.46 and 1.79 Å, at 0.94 eV; one from form A to form B, in which 3 atoms move together, by 2.69, 2.46 and 1.79 Å, at 0.97 eV; one from form B to form B, in which 2 atoms move together, by 2.47 and 2.46 Å, at 0.97 eV; one from form A to form A, in which 4 atoms move together, by 2.69, 2.66, 1.79 and 1.79 Å, at 0.97 eV. Of 28 candidate hops, 13 were followed to a saddle, and 7 of those proved to be several hops in a row. The search dropped 3 of the 28 beforehand, for lying over about 5 eV halfway or for sliding to another resting place. As the potential relaxes them, without DFT, the hops that it followed to a saddle cross the crystal in all three directions at 0.94 eV, which is at best an upper limit. That figure doesn't count as a value. Halfway along, and roughly relaxed by the potential in the smaller cell, one hop whose saddle wasn't reached lies at 0.83 eV. The search broke down there, so that is no result. The search was then repeated with PET-OMat as the potential. As the potential relaxes them, without DFT, the hops that it followed to a saddle cross the crystal in all three directions at 1.03 eV, which is at best an upper limit. That figure doesn't count as a value. Halfway along, and roughly relaxed by the potential in the smaller cell, one hop whose saddle wasn't reached lies at 0.91 eV. The search broke down there, so that is no result. Every barrier, place, length and energy here, but the perfect crystal's, comes from structures that the learned potential relaxed and DFT didn't. Fixed settings of the search for hops, unless a run says otherwise: BFGS relaxes the defect's forms to 0.015 eV/Å or for 150 steps, whichever comes first. Each hop is first relaxed halfway along, in up to 5 of the roomiest ways past the atoms in between. Only hops that may bear on a barrier, and a few more, get a band, by one of those ways. Another way gets one only if its middle lies below that band's top, so a lower way can be missed. A band starts with 5 to 9 images between its ends, and has springs of 1 eV/Å² and the improved tangent. FIRE moves it to 0.3 eV/Å or for 25 steps, and then, with its top image climbing and looser limits for the others, to 0.04 eV/Å or for 80 steps. A band that passes a resting place is split there. A top image that hasn't settled is then moved on its own, by BFGS. A hop is given up if its ends relax to other places, if over 0.12 eV/Å is left on its top image, or if an atom jumps over 2.2 Å between images. In a larger cell BFGS relaxes each form and saddle to 0.01 eV/Å or for 110 steps, with a saddle kept from moving along its unstable mode, or along its band if none is found. It counts as lost there if its fastest atom's distance to one of its 4 nearest neighbours changes by over 0.3 Å. Any band still running 120 minutes into the search is stopped, and so is any relaxation at 180 minutes. Fixed settings of the denser bands in PET-MAD: up to 12 hops that still have no saddle, and may decide the easiest path or the barrier that was asked for, get such bands from two starts, and keep the lower. Those have 7 to 35 images between their ends, whatever number the run has set, and springs of 5 eV/Å². FIRE moves them whole for up to 250 steps, and only then do their top images climb, by BFGS. They are given up 220 minutes into the search, and in this potential the search's other two limits on time are 180 minutes longer than usual. Within one search, any second potential only recalculates the energies, with no atom moved, and its figures aren't given here."]}, "run_times": {"this_calculation": ["The learned potential PET-MAD, relaxations and nudged elastic bands for an interstitial's hops, then single points of the smaller cell in PET-OMat (67 atoms, at least 13 paths, minima and saddles relaxed again with 199 atoms): 30 min on 16 vCPUs (AMD EPYC).", "The learned potential PET-OMat, relaxations and nudged elastic bands for an interstitial's hops, then single points of the smaller cell in PET-MAD (67 atoms, at least 12 paths, minima and saddles relaxed again with 199 atoms): 29 min on 16 vCPUs (AMD EPYC).", "Together these used 16 vCPU-hours."]}}